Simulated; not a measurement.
{"formula": "Ba13Sr3", "space_group": "Amm2", "property": "electric field gradients and quadrupole couplings", "method": {"name": "r²SCAN", "program": "dft", "known_error": "In our tests on 74 crystals, none a known magnet or with a U, 83 quadrupole couplings lay typically 10% from the measured ones, but small ones can be far off, and in four salts with nearly degenerate d orbitals Fe's Mössbauer splittings were mostly 1.6 to 3 times too large."}, "notes": ["The gradients are for atoms at rest. Vzz is the tensor's principal value of largest size. A coupling is the size of eQVzz/h, for the isotope's tabulated quadrupole moment Q (Stone, IAEA, INDC(NDS)-0833, 2021). A site's number counts its element's sites in the structure's order.", "The gradients are those of the magnetic state, whose order, uneven filling of the orbitals or slight distortion can give a site a gradient or an asymmetry that the structure's symmetry forbids. Where it makes a site's atoms differ, the largest is given. An NQR line leaves out the hyperfine field of that order, which would split it."], "caution": "Some of these results are doubtful; see the notes after them.", "values": {"sites": {"Ba1": {"Vzz_1e21_V_per_m2": 2.87, "asymmetry": 0.31, "Vzz_axis": "along b", "isotope": "137Ba", "quadrupole_coupling_size_MHz": 16.4, "highest_NQR_line_MHz": 8.31}, "Ba2": {"Vzz_1e21_V_per_m2": 2.66, "asymmetry": 0.18, "Vzz_axis": "along b", "isotope": "137Ba", "quadrupole_coupling_size_MHz": 15.2, "highest_NQR_line_MHz": 7.62}, "Ba3": {"Vzz_1e21_V_per_m2": 2.46, "asymmetry": 0.39, "Vzz_axis": "along b", "isotope": "137Ba", "quadrupole_coupling_size_MHz": 14.0, "highest_NQR_line_MHz": 7.19}, "Ba4": {"Vzz_1e21_V_per_m2": 2.43, "asymmetry": 0.72, "Vzz_axis": "along b", "isotope": "137Ba", "quadrupole_coupling_size_MHz": 13.9, "highest_NQR_line_MHz": 7.52}, "Ba5": {"Vzz_1e21_V_per_m2": 2.7, "asymmetry": 0.04, "isotope": "137Ba", "quadrupole_coupling_size_MHz": 15.4, "highest_NQR_line_MHz": 7.7}, "Ba6": {"Vzz_1e21_V_per_m2": 2.66, "asymmetry": 0.15, "isotope": "137Ba", "quadrupole_coupling_size_MHz": 15.2, "highest_NQR_line_MHz": 7.61}, "Ba7": {"Vzz_1e21_V_per_m2": 2.41, "asymmetry": 0.08, "isotope": "137Ba", "quadrupole_coupling_size_MHz": 13.7, "highest_NQR_line_MHz": 6.87}, "Sr1": {"Vzz_1e21_V_per_m2": 1.78, "asymmetry": 0.28, "isotope": "87Sr", "quadrupole_coupling_size_MHz": 13.1, "highest_NQR_line_MHz": 2.17}, "Sr2": {"Vzz_1e21_V_per_m2": 1.5, "asymmetry": 0.4, "isotope": "87Sr", "quadrupole_coupling_size_MHz": 11.0, "highest_NQR_line_MHz": 1.81}}}, "structure": {"cell": {"a": 9.107, "b": 14.488, "c": 15.772}, "sites": [["Ba", "2a", 0, 0, 0.0002], ["Ba", "2a", 0, 0, 0.4917], ["Ba", "2b", 0.5, 0, 0.0001], ["Ba", "4c", 0.2511, 0, 0.7431], ["Ba", "4d", 0, 0.2473, 0.1645], ["Ba", "4e", 0.5, 0.2493, 0.1622], ["Ba", "8f", 0.2516, 0.2505, 0.4123], ["Sr", "2b", 0.5, 0, 0.4913], ["Sr", "4c", 0.2522, 0, 0.249]], "relaxed_in": "r²SCAN", "starting_structure": "a calculated one from the Alexandria database"}, "ground_state": {"method": "r²SCAN", "program": "dft", "energy_above_hull_meV_per_atom": 0, "magnetic_order": "ferromagnetic", "kind_of_order_is_decided_in_this_method": false}, "notes_on_the_results": {"notes": ["At Sr1 and Sr2, a coarser mesh of k-points may change the gradient by up to a quarter, or by 0.04 × 10²¹ V/m² where it is small.", "The remaining notes are on the crystal's structure and ground state.", "The magnetic order is undecided, since no order with opposed spins was tried. DFT often gives a metal weak moments that the real one lacks, so this one's may not be real."]}, "run_times": {"this_property": ["r²SCAN single point with electric field gradients, 2 runs (16 atoms, spin-polarised): 18 min (96 k-points) and 37 min (180 k-points) on 16 vCPUs (AMD EPYC)."]}}